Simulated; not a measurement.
{"formula": "Pr3MnBi5", "space_group": "P6_3/mcm", "property": "Bader charges", "method": {"name": "r²SCAN+rVV10, with Bader's analysis of the density", "program": "our DFT code", "known_error": "In our tests on ten compounds of lanthanides with 4f in the core, our DFT code's charge on the lanthanide was 0.03 to 0.08 e higher than VASP's, and no other element's differed by more."}, "notes": ["Sites are numbered by element in the order of the structure's list, and are given only where an element's atoms differ by 0.05 e or more.", "A Bader charge is not an oxidation state: in a salt it's usually smaller, and in an alloy it also counts how the atoms share the space.", "Our own script averages the atoms' charges, and gives any maximum of the density on a bond between two like atoms of a non-metal or metalloid to those atoms.", "Electrons between the atoms, as in an electride, count as an atom's unless the density has a maximum there.", "The values leave out spin–orbit coupling.", "The remaining notes are on the crystal's structure and ground state.", "Pr is calculated as trivalent, with its 4f electrons held in the core, so their moment and levels are left out. Its PAW file is pslibrary's, regenerated with an added f projector that was set by agreement with VASP.", "The ground state's values with spin–orbit coupling are our DFT code's without it, plus the changes that VASP finds in r²SCAN, since our DFT code can't add it with our PAW files that hold 4f electrons in the core.", "r²SCAN+rVV10 can give a metal moments that are too large, or that the real one lacks, and can choose the wrong order."], "structure": {"cell": {"a": 9.68, "c": 6.462}, "sites": [["Pr", "6g", 0.3785, 0, 0.25], ["Mn", "2b", 0, 0, 0], ["Bi", "4d", "1/3", "2/3", 0], ["Bi", "6g", 0.7444, 0, 0.25]], "relaxed_in": "r²SCAN+rVV10", "starting_structure": "a measured one from the Crystallography Open Database"}, "values": {"mean_charges_e": {"Pr": 1.43, "Mn": 0.66, "Bi": -0.99}, "charges_of_unlike_sites_e": {"Bi1": -0.91, "Bi2": -1.04}, "mean_basin_volumes_Å3": {"Pr": 22.9, "Mn": 15.1, "Bi": 35.7}}, "ground_state": {"method": "r²SCAN+rVV10", "program": "our DFT code", "energy_above_hull_meV_per_atom": 69, "magnetic_order_without_4f_moments": "ferromagnetic"}, "run_times": {"this_property": ["Our DFT code, r²SCAN+rVV10 single point with Bader charges (18 atoms, 384 k-points, spin-polarised): 80 s on 16 vCPUs (AMD EPYC)."]}}